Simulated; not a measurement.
{"film": "amorphous In–Sn–Zn oxide (In:Sn:Zn = 1:1:1)", "defect": "one added H", "series": "Added H atoms in amorphous In–Sn–Zn oxide (In:Sn:Zn = 1:1:1), from site to site", "method": "Plane-wave PAW DFT in our DFT code, at the one k-point (¼, ¼, ¼) and at the film's own fixed lattice. r²SCAN found the structures, with the middle of a smooth cutoff at 330 eV in the searches and then at 540 eV. HSE06, DD-PBE0 and HISS are single points at those structures, at 510 eV. DD-PBE0 has 1/ε∞ = 0.256 of exact exchange, by the film's calculated ε∞, and HISS is a double range-separated hybrid. An even number of electrons was relaxed without spin, and then tested for a lower magnetic state in r²SCAN, but in the hybrids only at saddles with a narrow gap. \"HSE06, relaxed\" is no single point, but has each structure converged again in HSE06. At each charge DFT relaxed starting structures about the site, and for a full shell that stayed there a learned potential proposed more. The lowest form at the site was taken, which needn't be the lowest in the cell. Where hops were searched, it then settled, step by step, into any lower minimum that it reaches with its electrons kept, either over less than 0.2 eV or, if that minimum is no hop away, by a way no higher than its lowest hop. Values are for the settled form unless they say otherwise. H was searched throughout one sphere, of radius 3.5 Å about an O, so its forms lie at different places. At +1 it's a hydroxyl. At −1 it was searched as H⁻ on metal, and separately as a hydroxyl beside two electrons that metals trap within 4.2 Å of the H, and a level takes the lower of those in each method unless it says otherwise. That second search mostly began by drawing two metals together as the O between them made way, or by making room for a lone pair on any Sn, Sb or Ge. It had no learned potential, hops or settling, so how fast its form arises is unknown, and charge 0 wasn't started from it. A formation energy has the Fermi level at the conduction edge, counts O from ½O₂ and H from ½H₂ at rest, and has Kumagai and Oba's correction for a charge's images. A level (q/q′) is the Fermi level at which those charges tie. Levels are counted from the same method's conduction edge in the perfect cell, with its atoms at rest, so a negative one is in the gap and a positive one in the band. That edge is at Γ, from a 2×2×2 mesh. Electrons that spread over more than a quarter of the atoms are the band's, and give no value. Atoms' shares and charges, lengths and harmonic wavenumbers are r²SCAN's. A free energy adds the ideal gas and three modes for each atom that comes or goes, and no other change in the film's vibrations or edges. To see whether the glass itself had relaxed, each full shell's form was undone, with any missing O put back in the best of up to 25 holes. A form one hop away wasn't, and may include such a gain. It's the end of one of the lowest few hops, and others may end lower. A metal counts as bonded to O and to H within 2.65 and 2.45 Å for In, 2.6 and 2.35 Å for Sn and 2.5 and 2.25 Å for Zn. A bond to O is broken or made if it passes that by 0.15 Å on both sides. Coordinates are in Å from the O, the vacant site, the H or the middle of two H.", "film's_making": "The film is modelled by 6 cubic and periodic cells of 150 atoms, with no surface and no hydrogen of their own. They're fully oxidised (In at +3, Sn at +4, Zn at +2), so no cation dopes them, and they have no carriers. A learned potential cooled each from a melt, at 30 K/ps from 1,900 to 700 K, at no pressure. Its cations began mixed at random, and cells so small can't show whether they would separate. 1 more of this film's cells was dropped for beginning to crystallise. r²SCAN relaxed the cells to zero pressure, though a cube keeps a shear stress, mostly of 1 to 2 GPa, and aged them: it put a vacancy (neutral, and +2) or a proton at each O, or a hydride beside each metal atom, relaxed, undid that and relaxed again, and kept forms that were over 0.04 eV lower with no O–O or metal–metal bond. A wider search can still find lower ones. A sputtered or ALD film isn't made so, and its structure may differ.", "known_errors": "A random sample of defects was repeated, across some tens of amorphous oxides of In or Sn with various other cations. At the same structures, 34 r²SCAN levels differed in VASP by 0.03 eV, and 70 formation energies by 0.05 (root mean squares; 2 and 4% of the gap). From each method's conduction edge, 136 levels lay on average 0.53 eV higher in r²SCAN than in the RPA with G₀W₀'s edge, and 0.38 higher in HSE06 (20 and 14% of G₀W₀'s gap). DD-PBE0's and HISS's differed from the RPA's by 2 and 4% of it (root mean squares), though their gaps are 19 and 23% wider. None of those was a one-electron level, or that of a hydroxyl's own search. At 16 sites in ten oxides with other cations than In, Ga and Zn, about 50% more starts were added to r²SCAN's search for a hydroxyl at −1. Fourteen kept their energy within 0.05 eV. One came out 0.09 eV higher, and one 0.74 lower, which lowers its level by about a third of r²SCAN's gap. The following tests are of the same methods in amorphous In–Ga–Zn oxides. At 34 sites r²SCAN's search was repeated with twice the effort and another seed. Of their 60 forms, 49 kept their energy within 0.05 eV. Seven came out lower, by up to 0.4 eV (about 30% of r²SCAN's gap), and four higher, by up to 0.75. Forms in five compositions were relaxed again in cells eight times as large, in r²SCAN at the lower cutoff and with no new search. Some bare vacancies then gave their electrons to the band, and fell by 0.4 to 1.5 eV (30% of r²SCAN's gap or more), so the small cell can hold forms that a film wouldn't. They were all three neutral ones whose filled level lay within 0.3 eV of the conduction edge, three of 13 from there to 0.7, and seven of nine at +1 within 0.6, but none of 13 deeper forms. With electrons kept at the defect, 39 levels moved by 0.05 eV (root mean square; 4% of that gap), and 81 formation energies by 0.06, but 20 others, in which more than five atoms move over 0.5 Å, by 0.18 (15%). Those tests were made before the hydroxyl was searched at −1. With about twice the starts its energy stayed within 0.05 eV at 17 of 24 sites, fell at six, by up to 0.3 eV (about 25% of r²SCAN's gap), and rose at one, by 0.4. A site then also starts from the whole cell's other minima, which lowered about one in eight, by a median of 0.3 eV and up to 1.2. Others may be missed by as much. In cells eight times as large, 20 forms with two electrons trapped beside one H were relaxed again too. Five of the nine whose filled level lay over r²SCAN's conduction edge or within 0.3 eV of it gave them to the band, but none of 11 deeper ones. With their electrons kept, their levels moved by 0.05 eV (root mean square; 3% of r²SCAN's gap). With the hydroxyl, 13 r²SCAN levels differed in VASP by 0.02 eV (2% of the gap), and 11 lay on average 0.57 eV over the RPA's, HSE06's 0.36 over, DD-PBE0's 0.04 under and HISS's 0.06 over (19, 12, 1 and 2% of G₀W₀'s gap). The correction for images puts its whole charge at the H, which by a model of two point charges lowers its level by about 0.02 eV.", "lab_check": "Nothing that this method gives for defects in this film has been checked against measurements. Against six measured amorphous oxides with Sn or Mg, HSE06's gaps were on average 31% too narrow, and HISS's and DD-PBE0's 12 and 15% off (root mean squares). What follows is of the same method in oxides of In, Ga and Zn alone. We found no measured thermodynamic level or formation energy of this defect in an amorphous film, so those and their trends with composition are unchecked. r²SCAN and HSE06 make H a shallow donor in crystalline ZnO, In₂O₃ and β-Ga₂O₃, as H or muonium is observed to be, while DD-PBE0 and HISS put its (+1/−1) level 0.3 eV under β-Ga₂O₃'s conduction edge. In dense amorphous InGaZnO₄ each method makes the lowest H⁺ stabler than the lowest H⁻ up to the conduction edge, in all eight cells, and in HSE06 no neutral atom was stable at any of 58 sites, as measured carriers and muons imply. A hydroxyl beside two trapped electrons, which was searched after that check, is stabler than the cell's lowest H⁺ at the edge in one of them in DD-PBE0 and HISS, and in none in r²SCAN or HSE06. With no bar set, H⁻'s filled level there (at the 50 or so sites where it stood out from the valence band) was on average 27% shallower in HSE06 than a measured state that grows with H but may be OH's, and 3 to 6% deeper in HISS and DD-PBE0. Five of hydrogen's harmonic wavenumbers in crystalline ZnO and In₂O₃ were 5.3% from measured ones in r²SCAN (root mean square, with the stretches' anharmonicity taken out), which just misses our bar of 5%. HSE06's gap of amorphous InGaZnO₄ is 21% under measured ones, and DD-PBE0's and HISS's are 8 to 9% over.", "cell": {"atoms": "In20 Sn20 Zn20 O90", "side_Å": 12.4, "film's_density_g/cm³": 6.49}, "site": "cell 2, site 104, an O that was chosen at random, apart from its cell's others", "cell's_gap_eV": {"r²SCAN": 0.85, "HSE06": 1.93, "DD-PBE0": 2.68, "HISS": 2.82, "HSE06, relaxed": 2.02}, "calculated_static_permittivity_in_the_correction": 15.0, "charges": [{"charge": "+1", "starting_structures": "57, of which 19 went to another place or bonding", "hydrogen_is": "a hydroxyl", "hydrogen": [{"nearest_O_Å": 0.979, "next_O_Å": 1.99, "between_those_O_Å": 2.94, "nearest_O's_metals": "Sn at 2.12 Å (6 O), Zn at 2.19 Å (5 O), In at 2.19 Å (6 O)", "Bader_charge_e": 0.62}], "from_the_chosen_site_Å": 2.86, "film's_change": {"furthest_move": "Zn by 0.40 Å", "bonds_made": "1 Zn–O"}, "atoms_within_3.5_Å_xyz": "H 0.00 0.00 0.00; O 0.38 -0.13 -0.89; O -0.79 -0.32 1.80; O -0.59 2.16 0.12; Zn 0.88 1.97 -1.25; In -1.38 -2.04 0.86; Zn -0.21 1.70 2.03; Sn -1.04 -0.39 -2.44; In 2.52 -0.62 -0.81; O 2.19 -1.42 1.07; O -2.57 0.24 -1.22; O -1.46 -2.15 -1.37; O 2.68 1.51 -0.55; O 1.68 1.20 2.38; O -0.20 1.53 -2.91; In -2.59 2.15 -0.48; O 1.67 -2.49 -1.62", "H's_wavenumbers_cm⁻¹": [3470, 1036, 719], "formation_energy_eV": {"r²SCAN": -1.34, "HSE06": -1.19, "DD-PBE0": -0.87, "HISS": -0.88, "HSE06, relaxed": -1.13}, "of_which_the_images'_correction_in_r²SCAN_eV": 0.1}, {"charge": "0", "searched_without": "any start from the hydroxyl beside trapped electrons, which with one electron may be a form too, and the lowest", "starting_structures": "2, of which 1 trapped their charge elsewhere in the film and 1 gave electrons to the conduction band", "no_form": "r²SCAN found none here, and the hybrids weren't tried."}, {"charge": "−1", "searched_as": "H⁻ on metal", "starting_structures": "45, of which 3 went to another place or bonding and 18 gave electrons to the conduction band", "hydrogen_is": "H on metal", "hydrogen": [{"nearest_O_Å": 2.377, "its_metals": "In at 1.77 Å (4 O), Sn at 1.89 Å (5 O)", "Bader_charge_e": -0.43}], "from_the_chosen_site_Å": 2.91, "film's_change": {"furthest_move": "O by 1.62 Å", "move_over_0.5_Å": "4 O, 2 Zn, 1 In and 1 Sn", "bonds_broken": "3 In–O, 2 Sn–O and 2 Zn–O", "bonds_made": "2 In–O, 3 Sn–O and 3 Zn–O"}, "atoms_within_3.5_Å_xyz": "H 0.00 0.00 0.00; In 1.29 0.60 -1.05; Sn -1.80 0.57 0.03; O -1.48 -0.43 1.81; O -1.82 -1.35 -0.75; O 1.13 2.20 0.56; Zn -0.37 -2.04 1.48; O 1.52 -1.24 -2.04; O 0.66 -2.96 0.04; In -0.28 -2.41 -1.84; O -1.61 2.41 1.01; Zn 1.44 1.58 2.34; O -2.22 1.58 -1.67; O 0.56 1.66 -2.69; O 3.01 -1.52 0.89", "H's_wavenumbers_cm⁻¹": [1835, 804, 665], "formation_energy_eV": {"r²SCAN": 1.31, "HSE06": 1.24, "DD-PBE0": 0.9, "HISS": 0.85, "HSE06, relaxed": 1.2}, "of_which_the_images'_correction_in_r²SCAN_eV": 0.08, "a_lower_form_one_hop_away": {"hop": "from H on metal to a hydroxyl", "barrier_in_r²SCAN_eV": 0.84, "formation_energy_eV": {"r²SCAN": 0.5, "HSE06": 0.32, "DD-PBE0": -0.02, "HISS": -0.01}}}, {"charge": "−1", "searched_as": "a hydroxyl beside two trapped electrons", "starting_structures": "135, of which 15 went to another place or bonding, 94 gave electrons to the conduction band and 4 trapped their charge elsewhere in the film, but the structure given came from the searches for H⁻ and its hops", "hydrogen_is": "a hydroxyl", "hydrogen": [{"nearest_O_Å": 0.998, "next_O_Å": 1.66, "between_those_O_Å": 2.64, "nearest_O's_metals": "Zn at 1.97 Å (4 O), In at 2.23 Å (6 O), In at 2.28 Å (5 O)", "Bader_charge_e": 0.62}], "trapped_electrons": {"of_the_highest_filled_level": "In with 4 O has 16% (and gains 0.52 e), Sn with 5 O has 14% (and gains 0.56 e)", "closest_of_those_metals": "In–Sn at 2.82 Å, against 3.47 in the perfect film"}, "from_the_chosen_site_Å": 2.88, "film's_change": {"furthest_move": "O by 1.76 Å", "move_over_0.5_Å": "4 O, 1 Zn, 3 In and 1 Sn", "bonds_broken": "4 In–O, 2 Sn–O and 1 Zn–O", "bonds_made": "3 In–O, 3 Sn–O and 1 Zn–O"}, "atoms_within_3.5_Å_xyz": "H 0.00 0.00 0.00; O -0.94 -0.31 -0.14; O 1.44 0.70 0.43; Zn -2.00 0.47 1.33; In 2.28 -0.57 -0.99; O 0.71 -1.33 2.21; Sn 1.00 0.72 2.48; In -1.75 0.11 -2.17; O -0.05 1.34 -2.46; In -1.70 -2.45 0.09; O -0.04 -2.82 -1.13; O -0.99 0.42 3.03; O 1.24 -0.99 -2.83; In -0.47 3.08 -1.31", "H's_wavenumbers_cm⁻¹": [3028, 1151, 911], "trapped_electrons'_Kohn–Sham_level_eV": {"r²SCAN": -0.12, "HSE06": -0.67, "DD-PBE0": -1.37, "HISS": -1.21, "HSE06, relaxed": -0.78}, "formation_energy_eV": {"r²SCAN": 0.04, "HSE06": -0.16, "DD-PBE0": -0.49, "HISS": -0.5, "HSE06, relaxed": -0.2}, "of_which_the_images'_correction_in_r²SCAN_eV": 0.07, "relaxed_at_+1,_in_r²SCAN_at_the_lower_cutoff": {"over_the_form_given_at_+1_eV": 0.04, "film's_furthest_atom_from_its_first_place_Å": 1.11}}], "level_(+1/−1)_from_the_conduction_edge_eV": {"r²SCAN": 0.69, "HSE06": 0.52, "DD-PBE0": 0.19, "HISS": 0.19, "HSE06, relaxed": 0.46}, "that_level_with_each_form_at_−1_eV": {"searched as H⁻ on metal": {"r²SCAN": 1.33, "HSE06": 1.21, "DD-PBE0": 0.89, "HISS": 0.86, "HSE06, relaxed": 1.16}, "searched as a hydroxyl beside two trapped electrons": {"r²SCAN": 0.69, "HSE06": 0.52, "DD-PBE0": 0.19, "HISS": 0.19, "HSE06, relaxed": 0.46}}, "that_level_with_the_lower_forms_one_hop_away_eV": {"r²SCAN": 0.69, "HSE06": 0.52, "DD-PBE0": 0.19, "HISS": 0.19, "HSE06, relaxed": 0.46}, "stable_charge_at_the_conduction_edge,_before_any_hop": {"r²SCAN": "+1", "HSE06": "+1", "DD-PBE0": "+1", "HISS": "+1", "HSE06, relaxed": "+1"}, "those_methods_agree_on_it": true, "notes": ["In the second form at −1, in r²SCAN, the highest filled level lies over the conduction edge or within 0.3 eV of it, so in a larger cell the band may take its electrons."], "note_on_the_runs": "A run of rough relaxations has up to four, with the time of all and the steps of the longest.", "run_times": ["rough r²SCAN relaxations of a search, in our DFT code, 68 runs (150 to 151 atoms): 58 to 1,660 s each on 4 vCPUs (AMD EPYC, Intel Xeon).", "relaxations with a learned potential, and not DFT, 2 runs (151 atoms): 4 to 7 s each on one shared H100.", "r²SCAN relaxation and single point, in our DFT code, 7 runs (150 to 151 atoms): 147 to 596 s each on 8 vCPUs (AMD EPYC, Intel Xeon).", "single points in HSE06, DD-PBE0, HISS, with the search for lower states, in our DFT code, 2 runs (151 atoms): 808 to 814 s each on 16 vCPUs (AMD EPYC).", "HSE06 relaxation and single point, in our DFT code, 2 runs (151 atoms): 493 to 510 s each on 16 vCPUs (AMD EPYC, Intel Xeon).", "r²SCAN force constants by finite differences, in our DFT code, 3 runs (151 atoms): 204 to 879 s each on 8 vCPUs (AMD EPYC, Intel Xeon).", "the molecule H₂ in each method, in our DFT code (2 atoms): 73 s on one H200.", "single points in HSE06, DD-PBE0, HISS, with the search for lower states, in our DFT code, 2 runs (150 to 151 atoms): 41 to 42 s each on one H100.", "HSE06 relaxation and single point, in our DFT code, 2 runs (150 to 151 atoms): 26 to 36 s each on one H100.", "single points in r²SCAN, HSE06, DD-PBE0, HISS, with the search for lower states, in our DFT code (150 atoms): 1,721 s on 32 vCPUs (AMD EPYC).", "single points in HSE06, with the search for lower states, in our DFT code (150 atoms): 830 s on 32 vCPUs (AMD EPYC)."]}